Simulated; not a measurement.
{"series": "Films of YNi4B (space group P6/mmm) with diffuse faces", "what_changes": "the face and the current's direction", "about": "These values are gathered from the members' own records, and the series may have further members that aren't given here. A pair of members is compared in the methods that have both. The methods disagree on it if two put it in opposite orders, each by more than any stated margin, and it's otherwise too close to tell if one is within that margin. Signs are counted likewise. A percentage is null where the mean size is within the margin. Agreement between methods doesn't show that they're right.", "quantities": [{"quantity": "the resistivity at 10 nm and 295 K, in µΩ cm", "methods_and_checks": ["Plane-wave PAW DFT, on perfect crystals, each at its functional's own 0 K lattice. Each film or square line is a flawless single crystal at 295 K, with the bulk's bands, and with walls that are assumed to scatter every electron diffusely. Grain boundaries, liners, surface states and confinement are left out, so the narrowest widths only show that model's limit. It's solved in the relaxation-time approximation, in which each state takes the transport time of the nearest patch of the Fermi surface in the bulk's full Boltzmann solution for scattering by phonons. A mean is over 192 evenly spread orientations, as for long grains in series. This model passed its lab check on elemental metals' films. With diffuse faces the main method differed from 16 measured rises in resistivity of thin single-crystal films, of 6 elemental metals and nearly all from one laboratory, by 39% on average (12 too low), where our limit for passing is 50%, and gave about half of the one magnet's. It differed from 12 less certain values by a factor of 1.5 on average. An earlier study of this model missed a stricter limit on more films. Lines are unchecked. No compound has a firm check. The indices count a conventional cell whose a, b and c are 4.94, 4.94 and 6.89 Å."], "members": [{"member": "(0001), with the current along [11-20]", "r²SCAN": 37.2, "PBEsol": 37.1, "RPBE": 39.1, "r²SCAN with spin–orbit coupling": 37.7}, {"member": "(0001), with the current at right angles to [11-20]", "r²SCAN": 37.2, "PBEsol": 37.1, "RPBE": 39.1, "r²SCAN with spin–orbit coupling": 37.7}, {"member": "(10-10), with the current along [-12-10]", "r²SCAN": 39.0, "PBEsol": 38.7, "RPBE": 40.5, "r²SCAN with spin–orbit coupling": 39.6}, {"member": "(10-10), with the current at right angles to [-12-10]", "r²SCAN": 11.8, "PBEsol": 11.6, "RPBE": 12.2, "r²SCAN with spin–orbit coupling": 11.9}, {"member": "(11-20), with the current along [0001]", "r²SCAN": 11.8, "PBEsol": 11.6, "RPBE": 12.2, "r²SCAN with spin–orbit coupling": 11.9}, {"member": "(11-20), with the current at right angles to [0001]", "r²SCAN": 42.4, "PBEsol": 41.3, "RPBE": 44.0, "r²SCAN with spin–orbit coupling": 43.0}, {"member": "(10-11), with the current along [-12-10]", "r²SCAN": 39.8, "PBEsol": 39.5, "RPBE": 41.4, "r²SCAN with spin–orbit coupling": 40.4}, {"member": "(10-11), with the current at right angles to [-12-10]", "r²SCAN": 24.9, "PBEsol": 24.1, "RPBE": 25.7, "r²SCAN with spin–orbit coupling": 25.2}], "agreement": {"margin": 0.3, "all methods": {"on_each_member's_sign": {"agree": 8, "disagree": 0}, "on_each_pair's_order": {"agree": 26, "disagree": 0, "too_close_to_tell": 2}}, "PBEsol against r²SCAN": {"on_each_member's_sign": {"agree": 8, "disagree": 0}, "on_each_pair's_order": {"agree": 26, "disagree": 0, "too_close_to_tell": 2}, "mean_difference": -0.387, "mean_absolute_difference_as_percent_of_the_mean_size": 1.3, "mean_absolute_difference_in_changes_between_members_as_percent_of_their_mean_size": 2.7}, "RPBE against r²SCAN": {"on_each_member's_sign": {"agree": 8, "disagree": 0}, "on_each_pair's_order": {"agree": 26, "disagree": 0, "too_close_to_tell": 2}, "mean_difference": 1.26, "mean_absolute_difference_as_percent_of_the_mean_size": 4.1, "mean_absolute_difference_in_changes_between_members_as_percent_of_their_mean_size": 5.2}, "r²SCAN with spin–orbit coupling against r²SCAN": {"on_each_member's_sign": {"agree": 8, "disagree": 0}, "on_each_pair's_order": {"agree": 26, "disagree": 0, "too_close_to_tell": 2}, "mean_difference": 0.413, "mean_absolute_difference_as_percent_of_the_mean_size": 1.4, "mean_absolute_difference_in_changes_between_members_as_percent_of_their_mean_size": 1.7}}}]}